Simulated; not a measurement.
{"material": "amorphous Ge₀.₇Si₀.₃O₂ on GaN", "family": "amorphous insulators on GaN and silicon carbide", "design": {"channel": "GaN", "host": "Ge", "guest": "Si", "share": 0.3, "nitrogen": 0}, "what": "one periodic stack of amorphous Ge₀.₇Si₀.₃O₂ and GaN(0001), with two interfaces", "formula": "Ga120Ge28H18N120O89Si12", "method": "Quenched from the melt with the learned potential PET-MAD, and partly relaxed in r²SCAN with the channel's inner planes held. The barriers use this stack's line-up, HSE06 edges for the channel, and dielectric-dependent PBE0 edges for the vibrating glass. The channel is two mirrored halves, whose backs are capped with hydrogen and face each other across a gap.", "check_against_measurements": {"summary": "Barriers for holes were compared with 18 photoemission values from three groups, mostly of simple oxides on GaN. A change of insulator within one group's values was 0.63 eV off, against 1.03 eV for predicting no change, but among the metal oxides alone it was hardly better than predicting no change. Barriers for electrons failed the same check (1.6 eV off, no better than no change), and oxynitrides, the interface's own dipole and the other properties are unchecked.", "properties": {"barrier for holes": {"bar": "missed, with an error in a change of 0.63 eV, where 0.5 was allowed and predicting no change gives 1.03", "least_change_taken_as_resolved": "0.65 eV"}}, "failed": {"barrier for electrons": "an error in a change of 1.63 eV, against a bar of 0.50 and 1.60 for predicting no change"}}, "caveats": ["The hybrid's gaps of these glasses can miss those of real films by about 2 eV either way. Silica's is 9.9 eV against a measured 8.9 (Afanas'ev and Stesmans, 2000), and MgO's barriers on GaN are 2.3 eV for holes and 0.1 for electrons, against a measured 1.2 and 2.8 (Supardan and colleagues, 2019)."], "caution": "Some of these results are doubtful; see the notes after them.", "quench_ps": 13.8, "barriers_ev": {"electrons": 1.628, "holes": 2.664}, "r2scan_gap_at_one_k_point_ev": 2.357, "largest_force_left_ev_angstrom": 0.105, "structure_from_learned_potential": {"lattice_angstrom": [[9.567, 5.524, 0.0], [-9.567, 5.524, 0.0], [0.0, 0.0, 48.052]], "sites_fractional": [["Ga", 0.0063, 0.5051, 0.5828], ["Ga", 0.1753, 0.8368, 0.5841], ["Ga", 0.0027, 0.0059, 0.5846], ["Ga", 0.173, 0.3361, 0.5774], ["Ga", 0.3353, 0.6687, 0.585], ["Ga", 0.3362, 0.1651, 0.5843], ["Ga", 0.5072, 0.5035, 0.5855], ["Ga", 0.6704, 0.8364, 0.585], ["Ga", 0.5021, 0.0054, 0.5839], ["Ga", 0.6738, 0.3403, 0.5821], ["Ga", 0.838, 0.6687, 0.5841], ["Ga", 0.8359, 0.1676, 0.5829], ["N", 0.1718, 0.669, 0.57], ["N", 0.3383, 0.0037, 0.5691], ["N", 0.1704, 0.1685, 0.5699], ["N", 0.3407, 0.5022, 0.5701], ["N", 0.5025, 0.8366, 0.5719], ["N", 0.5028, 0.3338, 0.5712], ["N", 0.6715, 0.671, 0.571], ["N", 0.835, 0.0026, 0.5699], ["N", 0.6728, 0.1717, 0.57], ["N", 0.8384, 0.5034, 0.5688], ["N", 0.0062, 0.8395, 0.5719], ["N", 0.0038, 0.3342, 0.5708], ["Ga", 0.1679, 0.6676, 0.5299], ["Ga", 0.334, 0.0004, 0.5295], ["Ga", 0.167, 0.1651, 0.5293], ["Ga", 0.3363, 0.5021, 0.5294], ["Ga", 0.5006, 0.834, 0.5308], ["Ga", 0.4999, 0.3332, 0.5303], ["Ga", 0.6675, 0.6674, 0.5305], ["Ga", 0.8332, 0.9997, 0.5298], ["Ga", 0.6669, 0.167, 0.5296], ["Ga", 0.8337, 0.5007, 0.5292], ["Ga", 0.001, 0.834, 0.5307], ["Ga", 0.9989, 0.3333, 0.5292], ["N", 0.0, 0.5, 0.5165], ["N", 0.1667, 0.8333, 0.5165], ["N", 0.0, 0.0, 0.5165], ["N", 0.1667, 0.3333, 0.5165], ["N", 0.3333, 0.6667, 0.5165], ["N", 0.3333, 0.1667, 0.5165], ["N", 0.5, 0.5, 0.5165], ["N", 0.6667, 0.8333, 0.5165], ["N", 0.5, 0.0, 0.5165], ["N", 0.6667, 0.3333, 0.5165], ["N", 0.8333, 0.6667, 0.5165], ["N", 0.8333, 0.1667, 0.5165], ["Ga", 0.0, 0.5, 0.4758], ["Ga", 0.1667, 0.8333, 0.4758], ["Ga", 0.0, 0.0, 0.4758], ["Ga", 0.1667, 0.3333, 0.4758], ["Ga", 0.3333, 0.6667, 0.4758], ["Ga", 0.3333, 0.1667, 0.4758], ["Ga", 0.5, 0.5, 0.4758], ["Ga", 0.6667, 0.8333, 0.4758], ["Ga", 0.5, 0.0, 0.4758], ["Ga", 0.6667, 0.3333, 0.4758], ["Ga", 0.8333, 0.6667, 0.4758], ["Ga", 0.8333, 0.1667, 0.4758], ["N", 0.1667, 0.6667, 0.4625], ["N", 0.3333, 1.0, 0.4625], ["N", 0.1667, 0.1667, 0.4625], ["N", 0.3333, 0.5, 0.4625], ["N", 0.5, 0.8333, 0.4625], ["N", 0.5, 0.3333, 0.4625], ["N", 0.6667, 0.6667, 0.4625], ["N", 0.8333, 1.0, 0.4625], ["N", 0.6667, 0.1667, 0.4625], ["N", 0.8333, 0.5, 0.4625], ["N", 0.0, 0.8333, 0.4625], ["N", 1.0, 0.3333, 0.4625], ["Ga", 0.1667, 0.6667, 0.4218], ["Ga", 0.3333, 1.0, 0.4218], ["Ga", 0.1667, 0.1667, 0.4218], ["Ga", 0.3333, 0.5, 0.4218], ["Ga", 0.5, 0.8333, 0.4218], ["Ga", 0.5, 0.3333, 0.4218], ["Ga", 0.6667, 0.6667, 0.4218], ["Ga", 0.8333, 1.0, 0.4218], ["Ga", 0.6667, 0.1667, 0.4218], ["Ga", 0.8333, 0.5, 0.4218], ["Ga", 0.0, 0.8333, 0.4218], ["Ga", 1.0, 0.3333, 0.4218], ["N", 0.0, 0.5, 0.4084], ["N", 0.1667, 0.8333, 0.4084], ["N", 0.0, 0.0, 0.4084], ["N", 0.1667, 0.3333, 0.4084], ["N", 0.3333, 0.6667, 0.4084], ["N", 0.3333, 0.1667, 0.4084], ["N", 0.5, 0.5, 0.4084], ["N", 0.6667, 0.8333, 0.4084], ["N", 0.5, 0.0, 0.4084], ["N", 0.6667, 0.3333, 0.4084], ["N", 0.8333, 0.6667, 0.4084], ["N", 0.8333, 0.1667, 0.4084], ["Ga", 0.0, 0.5, 0.3677], ["Ga", 0.1667, 0.8333, 0.3677], ["Ga", 0.0, 0.0, 0.3677], ["Ga", 0.1667, 0.3333, 0.3677], ["Ga", 0.3333, 0.6667, 0.3677], ["Ga", 0.3333, 0.1667, 0.3677], ["Ga", 0.5, 0.5, 0.3677], ["Ga", 0.6667, 0.8333, 0.3677], ["Ga", 0.5, 0.0, 0.3677], ["Ga", 0.6667, 0.3333, 0.3677], ["Ga", 0.8333, 0.6667, 0.3677], ["Ga", 0.8333, 0.1667, 0.3677], ["N", 0.1667, 0.6667, 0.3544], ["N", 0.3333, 1.0, 0.3544], ["N", 0.1667, 0.1667, 0.3544], ["N", 0.3333, 0.5, 0.3544], ["N", 0.5, 0.8333, 0.3544], ["N", 0.5, 0.3333, 0.3544], ["N", 0.6667, 0.6667, 0.3544], ["N", 0.8333, 1.0, 0.3544], ["N", 0.6667, 0.1667, 0.3544], ["N", 0.8333, 0.5, 0.3544], ["N", 0.0, 0.8333, 0.3544], ["N", 1.0, 0.3333, 0.3544], ["H", 0.3333, 1.0, 0.3332], ["H", 0.1667, 0.1667, 0.3332], ["H", 0.3333, 0.5, 0.3332], ["H", 0.5, 0.8333, 0.3332], ["H", 0.6667, 0.6667, 0.3332], ["H", 0.6667, 0.1667, 0.3332], ["H", 0.8333, 0.5, 0.3332], ["H", 0.0, 0.8333, 0.3332], ["H", 1.0, 0.3333, 0.3332], ["Ga", 0.9984, 0.5034, 0.0006], ["Ga", 0.1638, 0.835, 0.9985], ["Ga", 0.0009, 0.0064, 0.9997], ["Ga", 0.1695, 0.3373, 0.0013], ["Ga", 0.333, 0.6733, 0.9988], ["Ga", 0.3276, 0.1681, 0.9975], ["Ga", 0.5008, 0.5034, 0.9983], ["Ga", 0.6657, 0.8345, 0.0008], ["Ga", 0.5028, 0.9999, 0.9984], ["Ga", 0.6655, 0.3343, 0.9996], ["Ga", 0.8332, 0.6689, 0.0037], ["Ga", 0.8327, 0.1681, 0.0059], ["N", 0.1642, 0.67, 0.0133], ["N", 0.3338, 0.0014, 0.0109], ["N", 0.167, 0.1693, 0.015], ["N", 0.3363, 0.5077, 0.0126], ["N", 0.5006, 0.8351, 0.0138], ["N", 0.497, 0.3334, 0.0117], ["N", 0.6656, 0.6677, 0.0145], ["N", 0.8321, 0.0015, 0.014], ["N", 0.6652, 0.1675, 0.0137], ["N", 0.8301, 0.4993, 0.0143], ["N", 0.0005, 0.8388, 0.0136], ["N", 0.9994, 0.3368, 0.0134], ["Ga", 0.1671, 0.6678, 0.0536], ["Ga", 0.3333, 0.0005, 0.0526], ["Ga", 0.1673, 0.1668, 0.0542], ["Ga", 0.3348, 0.502, 0.0533], ["Ga", 0.4997, 0.8334, 0.0538], ["Ga", 0.4987, 0.3332, 0.0529], ["Ga", 0.6656, 0.6662, 0.0544], ["Ga", 0.8335, 0.9988, 0.0546], ["Ga", 0.6648, 0.1663, 0.0544], ["Ga", 0.8326, 0.4992, 0.0544], ["Ga", 0.0013, 0.835, 0.0541], ["Ga", 0.0015, 0.335, 0.0546], ["N", 0.0, 0.5, 0.0674], ["N", 0.1667, 0.8333, 0.0674], ["N", 0.0, 0.0, 0.0674], ["N", 0.1667, 0.3333, 0.0674], ["N", 0.3333, 0.6667, 0.0674], ["N", 0.3333, 0.1667, 0.0674], ["N", 0.5, 0.5, 0.0674], ["N", 0.6667, 0.8333, 0.0674], ["N", 0.5, 0.0, 0.0674], ["N", 0.6667, 0.3333, 0.0674], ["N", 0.8333, 0.6667, 0.0674], ["N", 0.8333, 0.1667, 0.0674], ["Ga", 0.0, 0.5, 0.1081], ["Ga", 0.1667, 0.8333, 0.1081], ["Ga", 0.0, 0.0, 0.1081], ["Ga", 0.1667, 0.3333, 0.1081], ["Ga", 0.3333, 0.6667, 0.1081], ["Ga", 0.3333, 0.1667, 0.1081], ["Ga", 0.5, 0.5, 0.1081], ["Ga", 0.6667, 0.8333, 0.1081], ["Ga", 0.5, 0.0, 0.1081], ["Ga", 0.6667, 0.3333, 0.1081], ["Ga", 0.8333, 0.6667, 0.1081], ["Ga", 0.8333, 0.1667, 0.1081], ["N", 0.1667, 0.6667, 0.1214], ["N", 0.3333, 1.0, 0.1214], ["N", 0.1667, 0.1667, 0.1214], ["N", 0.3333, 0.5, 0.1214], ["N", 0.5, 0.8333, 0.1214], ["N", 0.5, 0.3333, 0.1214], ["N", 0.6667, 0.6667, 0.1214], ["N", 0.8333, 1.0, 0.1214], ["N", 0.6667, 0.1667, 0.1214], ["N", 0.8333, 0.5, 0.1214], ["N", 0.0, 0.8333, 0.1214], ["N", 1.0, 0.3333, 0.1214], ["Ga", 0.1667, 0.6667, 0.1621], ["Ga", 0.3333, 1.0, 0.1621], ["Ga", 0.1667, 0.1667, 0.1621], ["Ga", 0.3333, 0.5, 0.1621], ["Ga", 0.5, 0.8333, 0.1621], ["Ga", 0.5, 0.3333, 0.1621], ["Ga", 0.6667, 0.6667, 0.1621], ["Ga", 0.8333, 1.0, 0.1621], ["Ga", 0.6667, 0.1667, 0.1621], ["Ga", 0.8333, 0.5, 0.1621], ["Ga", 0.0, 0.8333, 0.1621], ["Ga", 1.0, 0.3333, 0.1621], ["N", 0.0, 0.5, 0.1755], ["N", 0.1667, 0.8333, 0.1755], ["N", 0.0, 0.0, 0.1755], ["N", 0.1667, 0.3333, 0.1755], ["N", 0.3333, 0.6667, 0.1755], ["N", 0.3333, 0.1667, 0.1755], ["N", 0.5, 0.5, 0.1755], ["N", 0.6667, 0.8333, 0.1755], ["N", 0.5, 0.0, 0.1755], ["N", 0.6667, 0.3333, 0.1755], ["N", 0.8333, 0.6667, 0.1755], ["N", 0.8333, 0.1667, 0.1755], ["Ga", 0.0, 0.5, 0.2162], ["Ga", 0.1667, 0.8333, 0.2162], ["Ga", 0.0, 0.0, 0.2162], ["Ga", 0.1667, 0.3333, 0.2162], ["Ga", 0.3333, 0.6667, 0.2162], ["Ga", 0.3333, 0.1667, 0.2162], ["Ga", 0.5, 0.5, 0.2162], ["Ga", 0.6667, 0.8333, 0.2162], ["Ga", 0.5, 0.0, 0.2162], ["Ga", 0.6667, 0.3333, 0.2162], ["Ga", 0.8333, 0.6667, 0.2162], ["Ga", 0.8333, 0.1667, 0.2162], ["N", 0.1667, 0.6667, 0.2295], ["N", 0.3333, 1.0, 0.2295], ["N", 0.1667, 0.1667, 0.2295], ["N", 0.3333, 0.5, 0.2295], ["N", 0.5, 0.8333, 0.2295], ["N", 0.5, 0.3333, 0.2295], ["N", 0.6667, 0.6667, 0.2295], ["N", 0.8333, 1.0, 0.2295], ["N", 0.6667, 0.1667, 0.2295], ["N", 0.8333, 0.5, 0.2295], ["N", 0.0, 0.8333, 0.2295], ["N", 1.0, 0.3333, 0.2295], ["H", 0.3333, 1.0, 0.2507], ["H", 0.1667, 0.1667, 0.2507], ["H", 0.3333, 0.5, 0.2507], ["H", 0.5, 0.8333, 0.2507], ["H", 0.6667, 0.6667, 0.2507], ["H", 0.6667, 0.1667, 0.2507], ["H", 0.8333, 0.5, 0.2507], ["H", 0.0, 0.8333, 0.2507], ["H", 1.0, 0.3333, 0.2507], ["O", 0.9978, 0.4979, 0.6204], ["O", 0.2499, 0.1938, 0.7577], ["O", 0.4072, 0.7742, 0.6661], ["Ge", 0.0234, 0.6885, 0.7824], ["O", 0.5488, 0.2697, 0.8556], ["O", 0.3079, 0.6142, 0.7161], ["O", 0.8234, 0.8396, 0.7845], ["O", 0.8207, 0.3773, 0.7596], ["Si", 0.1516, 0.1843, 0.9519], ["O", 0.6846, 0.8359, 0.7297], ["O", 0.1076, 0.8138, 0.9604], ["O", 0.3996, 0.3886, 0.8028], ["Ge", 0.9518, 0.6255, 0.9459], ["O", 0.6885, 0.8289, 0.9632], ["Si", 0.7664, 0.4841, 0.7502], ["O", 0.3346, 0.0985, 0.806], ["O", 0.8107, 0.1521, 0.6242], ["O", 0.3196, 0.7121, 0.9625], ["O", 0.7358, 0.4859, 0.7176], ["O", 0.3328, 0.9114, 0.9203], ["O", 0.6255, 0.1388, 0.8222], ["O", 0.5375, 0.529, 0.9605], ["O", 0.8579, 0.6399, 0.6205], ["O", 0.8425, 0.621, 0.8676], ["O", 0.6339, 0.7913, 0.869], ["Si", 0.0681, 0.2017, 0.8381], ["O", 0.4764, 0.2203, 0.7163], ["Ge", 0.5022, 0.2079, 0.6806], ["O", 0.8128, 0.2514, 0.9243], ["O", 0.0025, 0.2899, 0.6858], ["O", 0.8291, 0.6635, 0.9642], ["Ge", 0.559, 0.5206, 0.7904], ["O", 0.1204, 0.9665, 0.9025], ["O", 0.5385, 0.996, 0.9614], ["O", 0.7488, 0.1042, 0.7182], ["O", 0.154, 0.8597, 0.7811], ["O", 0.7264, 0.3568, 0.6217], ["Ge", 0.9995, 0.4277, 0.7568], ["Ge", 0.3264, 0.1065, 0.734], ["O", 0.3867, 0.0319, 0.7578], ["Ge", 0.1214, 0.2376, 0.741], ["O", 0.2388, 0.8526, 0.6196], ["O", 0.0566, 0.3096, 0.766], ["Ge", 0.5325, 0.9571, 0.8264], ["O", 0.6247, 0.4439, 0.7678], ["O", 0.0305, 0.7001, 0.9141], ["O", 0.5496, 0.5015, 0.6213], ["Si", 0.71, 0.3121, 0.9312], ["O", 0.9343, 0.7586, 0.7022], ["Ge", 0.6815, 0.6827, 0.9495], ["O", 0.2814, 0.1577, 0.9605], ["O", 0.0712, 0.5797, 0.8492], ["Ge", 0.6757, 0.186, 0.6363], ["O", 0.6821, 0.6121, 0.6704], ["Ge", 0.8158, 0.7636, 0.817], ["O", 0.9826, 0.0887, 0.7268], ["O", 0.421, 0.5382, 0.6636], ["Si", 0.6834, 0.2713, 0.8422], ["Ge", 0.1492, 0.4862, 0.8637], ["O", 0.1744, 0.0136, 0.7159], ["O", 0.878, 0.878, 0.8442], ["Ge", 0.4743, 0.7733, 0.8789], ["O", 0.9926, 0.0498, 0.621], ["Ge", 0.8689, 0.2327, 0.8911], ["O", 0.1495, 0.3727, 0.8383], ["Ge", 0.7747, 0.9578, 0.8537], ["O", 0.3201, 0.6088, 0.8724], ["Ge", 0.6731, 0.8167, 0.7666], ["O", 0.7943, 0.4856, 0.922], ["O", 0.4966, 0.7966, 0.9149], ["Si", 0.3369, 0.6157, 0.6532], ["Ge", 0.2617, 0.9926, 0.6401], ["O", 0.6929, 0.8568, 0.6228], ["Ge", 0.7389, 0.5734, 0.897], ["O", 0.6586, 0.208, 0.6716], ["O", 0.7455, 0.7107, 0.9154], ["O", 0.9819, 0.5079, 0.9629], ["O", 0.8301, 0.0012, 0.6731], ["O", 0.1131, 0.1412, 0.8645], ["Ge", 0.427, 0.8524, 0.9411], ["O", 0.1032, 0.9169, 0.6593], ["O", 0.6707, 0.3085, 0.9628], ["Si", 0.1774, 0.1279, 0.8935], ["O", 0.0444, 0.3722, 0.8903], ["Ge", 0.1549, 0.4563, 0.7007], ["O", 0.0778, 0.5663, 0.7821], ["O", 0.5776, 0.2418, 0.9104], ["O", 0.6617, 0.9132, 0.8224], ["O", 0.2002, 0.7845, 0.7029], ["O", 0.9017, 0.1316, 0.8378], ["Si", 0.8739, 0.5148, 0.6332], ["Ge", 0.1626, 0.8695, 0.9245], ["Si", 0.5381, 0.5008, 0.6546], ["O", 0.6284, 0.9512, 0.7662], ["O", 0.12, 0.1618, 0.8093], ["O", 0.3427, 0.2045, 0.8891], ["O", 0.3716, 0.0433, 0.6699], ["Ge", 0.9083, 0.5571, 0.8425], ["O", 0.3339, 0.6179, 0.6201], ["Ge", 0.809, 0.5983, 0.6889], ["O", 0.8741, 0.5172, 0.6667], ["Si", 0.3184, 0.9664, 0.7878], ["O", 0.7811, 0.4139, 0.824], ["O", 0.2281, 0.3564, 0.7166], ["Si", 0.5064, 0.2897, 0.8868], ["Si", 0.6344, 0.956, 0.7312], ["O", 0.8008, 0.053, 0.8864], ["O", 0.0346, 0.4786, 0.7226], ["O", 0.9434, 0.6938, 0.8159], ["O", 0.5651, 0.4566, 0.8904], ["Ge", 0.3514, 0.7707, 0.7005], ["O", 0.4865, 0.9154, 0.7173], ["O", 0.008, 0.0494, 0.9632], ["Ge", 0.8964, 0.1286, 0.6996], ["O", 0.174, 0.3301, 0.9641], ["O", 0.3906, 0.8908, 0.8033], ["Ge", 0.1091, 0.8669, 0.6933], ["O", 0.1391, 0.1987, 0.9184], ["O", 0.2951, 0.1393, 0.621], ["Ge", 0.2824, 0.2159, 0.7959], ["O", 0.889, 0.644, 0.7591], ["O", 0.5347, 0.6486, 0.7746], ["O", 0.663, 0.6017, 0.8198], ["O", 0.497, 0.3449, 0.6652], ["O", 0.4577, 0.903, 0.8598], ["O", 0.7892, 0.2948, 0.8676], ["O", 0.1819, 0.5249, 0.6667], ["Ge", 0.8352, 0.001, 0.6372], ["O", 0.5229, 0.066, 0.6204]]}, "structure_after_r2scan": {"lattice_angstrom": [[9.567, 5.524, 0.0], [-9.567, 5.524, 0.0], [0.0, 0.0, 48.052]], "sites_fractional": [["Ga", 0.0038, 0.5037, 0.5832], ["Ga", 0.1721, 0.8353, 0.5842], ["Ga", 0.0004, 0.0048, 0.5846], ["Ga", 0.1709, 0.3352, 0.5785], ["Ga", 0.3328, 0.6666, 0.5851], ["Ga", 0.3326, 0.1631, 0.5846], ["Ga", 0.5049, 0.5015, 0.5857], ["Ga", 0.6682, 0.8342, 0.5848], ["Ga", 0.4995, 0.004, 0.5839], ["Ga", 0.6716, 0.3391, 0.5822], ["Ga", 0.8358, 0.6672, 0.5844], ["Ga", 0.8336, 0.1661, 0.5832], ["N", 0.1694, 0.6676, 0.5703], ["N", 0.3358, 0.0024, 0.5693], ["N", 0.168, 0.1678, 0.5701], ["N", 0.3386, 0.5006, 0.5704], ["N", 0.5002, 0.8351, 0.5721], ["N", 0.5001, 0.3316, 0.5715], ["N", 0.6695, 0.6688, 0.5711], ["N", 0.8329, 0.0016, 0.57], ["N", 0.6712, 0.1708, 0.5702], ["N", 0.8365, 0.5023, 0.569], ["N", 0.0033, 0.838, 0.572], ["N", 0.0015, 0.333, 0.5711], ["Ga", 0.1677, 0.6676, 0.5301], ["Ga", 0.3339, 0.0004, 0.5297], ["Ga", 0.1669, 0.1651, 0.5294], ["Ga", 0.3362, 0.5019, 0.5296], ["Ga", 0.5004, 0.834, 0.5308], ["Ga", 0.4997, 0.3331, 0.5305], ["Ga", 0.6675, 0.6673, 0.5306], ["Ga", 0.833, 0.9996, 0.5299], ["Ga", 0.6668, 0.167, 0.5298], ["Ga", 0.8335, 0.5007, 0.5293], ["Ga", 0.0008, 0.8339, 0.5308], ["Ga", 0.9988, 0.3332, 0.5295], ["N", 0.0, 0.5, 0.5165], ["N", 0.1667, 0.8333, 0.5165], ["N", 0.0, 0.0, 0.5165], ["N", 0.1667, 0.3333, 0.5165], ["N", 0.3333, 0.6667, 0.5165], ["N", 0.3333, 0.1667, 0.5165], ["N", 0.5, 0.5, 0.5165], ["N", 0.6667, 0.8333, 0.5165], ["N", 0.5, 0.0, 0.5165], ["N", 0.6667, 0.3333, 0.5165], ["N", 0.8333, 0.6667, 0.5165], ["N", 0.8333, 0.1667, 0.5165], ["Ga", 0.0, 0.5, 0.4758], ["Ga", 0.1667, 0.8333, 0.4758], ["Ga", 0.0, 0.0, 0.4758], ["Ga", 0.1667, 0.3333, 0.4758], ["Ga", 0.3333, 0.6667, 0.4758], ["Ga", 0.3333, 0.1667, 0.4758], ["Ga", 0.5, 0.5, 0.4758], ["Ga", 0.6667, 0.8333, 0.4758], ["Ga", 0.5, 0.0, 0.4758], ["Ga", 0.6667, 0.3333, 0.4758], ["Ga", 0.8333, 0.6667, 0.4758], ["Ga", 0.8333, 0.1667, 0.4758], ["N", 0.1667, 0.6667, 0.4625], ["N", 0.3333, 1.0, 0.4625], ["N", 0.1667, 0.1667, 0.4625], ["N", 0.3333, 0.5, 0.4625], ["N", 0.5, 0.8333, 0.4625], ["N", 0.5, 0.3333, 0.4625], ["N", 0.6667, 0.6667, 0.4625], ["N", 0.8333, 1.0, 0.4625], ["N", 0.6667, 0.1667, 0.4625], ["N", 0.8333, 0.5, 0.4625], ["N", 0.0, 0.8333, 0.4625], ["N", 1.0, 0.3333, 0.4625], ["Ga", 0.1667, 0.6667, 0.4218], ["Ga", 0.3333, 1.0, 0.4218], ["Ga", 0.1667, 0.1667, 0.4218], ["Ga", 0.3333, 0.5, 0.4218], ["Ga", 0.5, 0.8333, 0.4218], ["Ga", 0.5, 0.3333, 0.4218], ["Ga", 0.6667, 0.6667, 0.4218], ["Ga", 0.8333, 1.0, 0.4218], ["Ga", 0.6667, 0.1667, 0.4218], ["Ga", 0.8333, 0.5, 0.4218], ["Ga", 0.0, 0.8333, 0.4218], ["Ga", 1.0, 0.3333, 0.4218], ["N", 0.0, 0.5, 0.4084], ["N", 0.1667, 0.8333, 0.4084], ["N", 0.0, 0.0, 0.4084], ["N", 0.1667, 0.3333, 0.4084], ["N", 0.3333, 0.6667, 0.4084], ["N", 0.3333, 0.1667, 0.4084], ["N", 0.5, 0.5, 0.4084], ["N", 0.6667, 0.8333, 0.4084], ["N", 0.5, 0.0, 0.4084], ["N", 0.6667, 0.3333, 0.4084], ["N", 0.8333, 0.6667, 0.4084], ["N", 0.8333, 0.1667, 0.4084], ["Ga", 0.0, 0.5, 0.3677], ["Ga", 0.1667, 0.8333, 0.3677], ["Ga", 0.0, 0.0, 0.3677], ["Ga", 0.1667, 0.3333, 0.3677], ["Ga", 0.3333, 0.6667, 0.3677], ["Ga", 0.3333, 0.1667, 0.3677], ["Ga", 0.5, 0.5, 0.3677], ["Ga", 0.6667, 0.8333, 0.3677], ["Ga", 0.5, 0.0, 0.3677], ["Ga", 0.6667, 0.3333, 0.3677], ["Ga", 0.8333, 0.6667, 0.3677], ["Ga", 0.8333, 0.1667, 0.3677], ["N", 0.1667, 0.6667, 0.3544], ["N", 0.3333, 1.0, 0.3544], ["N", 0.1667, 0.1667, 0.3544], ["N", 0.3333, 0.5, 0.3544], ["N", 0.5, 0.8333, 0.3544], ["N", 0.5, 0.3333, 0.3544], ["N", 0.6667, 0.6667, 0.3544], ["N", 0.8333, 1.0, 0.3544], ["N", 0.6667, 0.1667, 0.3544], ["N", 0.8333, 0.5, 0.3544], ["N", 0.0, 0.8333, 0.3544], ["N", 1.0, 0.3333, 0.3544], ["H", 0.3333, 1.0, 0.3332], ["H", 0.1667, 0.1667, 0.3332], ["H", 0.3333, 0.5, 0.3332], ["H", 0.5, 0.8333, 0.3332], ["H", 0.6667, 0.6667, 0.3332], ["H", 0.6667, 0.1667, 0.3332], ["H", 0.8333, 0.5, 0.3332], ["H", 0.0, 0.8333, 0.3332], ["H", 1.0, 0.3333, 0.3332], ["Ga", 0.9971, 0.5003, 0.0008], ["Ga", 0.1625, 0.8316, 0.9985], ["Ga", 0.0001, 0.0037, 0.9999], ["Ga", 0.1683, 0.3345, 0.0009], ["Ga", 0.3321, 0.6708, 0.9991], ["Ga", 0.3268, 0.1654, 0.9975], ["Ga", 0.4998, 0.5009, 0.9984], ["Ga", 0.6653, 0.8322, 0.0005], ["Ga", 0.5019, 0.9975, 0.9983], ["Ga", 0.6641, 0.3311, 0.9997], ["Ga", 0.8322, 0.6661, 0.0035], ["Ga", 0.832, 0.1659, 0.0055], ["N", 0.1632, 0.6672, 0.0134], ["N", 0.3326, 0.9987, 0.0108], ["N", 0.1665, 0.1674, 0.0149], ["N", 0.335, 0.5047, 0.0125], ["N", 0.5005, 0.8331, 0.0137], ["N", 0.4961, 0.331, 0.0117], ["N", 0.6652, 0.6656, 0.0143], ["N", 0.8313, 0.9994, 0.0139], ["N", 0.6644, 0.1647, 0.0136], ["N", 0.8289, 0.4968, 0.0142], ["N", 0.9997, 0.8359, 0.0135], ["N", 0.9988, 0.3342, 0.0134], ["Ga", 0.167, 0.6677, 0.0537], ["Ga", 0.3331, 0.0003, 0.0526], ["Ga", 0.1673, 0.1667, 0.0543], ["Ga", 0.3347, 0.5019, 0.0533], ["Ga", 0.4998, 0.8332, 0.0537], ["Ga", 0.4986, 0.3331, 0.0529], ["Ga", 0.6656, 0.6661, 0.0544], ["Ga", 0.8334, 0.9986, 0.0546], ["Ga", 0.6647, 0.1661, 0.0544], ["Ga", 0.8326, 0.4991, 0.0544], ["Ga", 0.0012, 0.8347, 0.054], ["Ga", 0.0014, 0.3348, 0.0546], ["N", 0.0, 0.5, 0.0674], ["N", 0.1667, 0.8333, 0.0674], ["N", 0.0, 0.0, 0.0674], ["N", 0.1667, 0.3333, 0.0674], ["N", 0.3333, 0.6667, 0.0674], ["N", 0.3333, 0.1667, 0.0674], ["N", 0.5, 0.5, 0.0674], ["N", 0.6667, 0.8333, 0.0674], ["N", 0.5, 0.0, 0.0674], ["N", 0.6667, 0.3333, 0.0674], ["N", 0.8333, 0.6667, 0.0674], ["N", 0.8333, 0.1667, 0.0674], ["Ga", 0.0, 0.5, 0.1081], ["Ga", 0.1667, 0.8333, 0.1081], ["Ga", 0.0, 0.0, 0.1081], ["Ga", 0.1667, 0.3333, 0.1081], ["Ga", 0.3333, 0.6667, 0.1081], ["Ga", 0.3333, 0.1667, 0.1081], ["Ga", 0.5, 0.5, 0.1081], ["Ga", 0.6667, 0.8333, 0.1081], ["Ga", 0.5, 0.0, 0.1081], ["Ga", 0.6667, 0.3333, 0.1081], ["Ga", 0.8333, 0.6667, 0.1081], ["Ga", 0.8333, 0.1667, 0.1081], ["N", 0.1667, 0.6667, 0.1214], ["N", 0.3333, 1.0, 0.1214], ["N", 0.1667, 0.1667, 0.1214], ["N", 0.3333, 0.5, 0.1214], ["N", 0.5, 0.8333, 0.1214], ["N", 0.5, 0.3333, 0.1214], ["N", 0.6667, 0.6667, 0.1214], ["N", 0.8333, 1.0, 0.1214], ["N", 0.6667, 0.1667, 0.1214], ["N", 0.8333, 0.5, 0.1214], ["N", 0.0, 0.8333, 0.1214], ["N", 1.0, 0.3333, 0.1214], ["Ga", 0.1667, 0.6667, 0.1621], ["Ga", 0.3333, 1.0, 0.1621], ["Ga", 0.1667, 0.1667, 0.1621], ["Ga", 0.3333, 0.5, 0.1621], ["Ga", 0.5, 0.8333, 0.1621], ["Ga", 0.5, 0.3333, 0.1621], ["Ga", 0.6667, 0.6667, 0.1621], ["Ga", 0.8333, 1.0, 0.1621], ["Ga", 0.6667, 0.1667, 0.1621], ["Ga", 0.8333, 0.5, 0.1621], ["Ga", 0.0, 0.8333, 0.1621], ["Ga", 1.0, 0.3333, 0.1621], ["N", 0.0, 0.5, 0.1755], ["N", 0.1667, 0.8333, 0.1755], ["N", 0.0, 0.0, 0.1755], ["N", 0.1667, 0.3333, 0.1755], ["N", 0.3333, 0.6667, 0.1755], ["N", 0.3333, 0.1667, 0.1755], ["N", 0.5, 0.5, 0.1755], ["N", 0.6667, 0.8333, 0.1755], ["N", 0.5, 0.0, 0.1755], ["N", 0.6667, 0.3333, 0.1755], ["N", 0.8333, 0.6667, 0.1755], ["N", 0.8333, 0.1667, 0.1755], ["Ga", 0.0, 0.5, 0.2162], ["Ga", 0.1667, 0.8333, 0.2162], ["Ga", 0.0, 0.0, 0.2162], ["Ga", 0.1667, 0.3333, 0.2162], ["Ga", 0.3333, 0.6667, 0.2162], ["Ga", 0.3333, 0.1667, 0.2162], ["Ga", 0.5, 0.5, 0.2162], ["Ga", 0.6667, 0.8333, 0.2162], ["Ga", 0.5, 0.0, 0.2162], ["Ga", 0.6667, 0.3333, 0.2162], ["Ga", 0.8333, 0.6667, 0.2162], ["Ga", 0.8333, 0.1667, 0.2162], ["N", 0.1667, 0.6667, 0.2295], ["N", 0.3333, 1.0, 0.2295], ["N", 0.1667, 0.1667, 0.2295], ["N", 0.3333, 0.5, 0.2295], ["N", 0.5, 0.8333, 0.2295], ["N", 0.5, 0.3333, 0.2295], ["N", 0.6667, 0.6667, 0.2295], ["N", 0.8333, 1.0, 0.2295], ["N", 0.6667, 0.1667, 0.2295], ["N", 0.8333, 0.5, 0.2295], ["N", 0.0, 0.8333, 0.2295], ["N", 1.0, 0.3333, 0.2295], ["H", 0.3333, 1.0, 0.2507], ["H", 0.1667, 0.1667, 0.2507], ["H", 0.3333, 0.5, 0.2507], ["H", 0.5, 0.8333, 0.2507], ["H", 0.6667, 0.6667, 0.2507], ["H", 0.6667, 0.1667, 0.2507], ["H", 0.8333, 0.5, 0.2507], ["H", 0.0, 0.8333, 0.2507], ["H", 1.0, 0.3333, 0.2507], ["O", 0.9944, 0.4969, 0.6208], ["O", 0.2407, 0.1829, 0.758], ["O", 0.3977, 0.7672, 0.6665], ["Ge", 0.0144, 0.6743, 0.7827], ["O", 0.5426, 0.2579, 0.8557], ["O", 0.2979, 0.6051, 0.7162], ["O", 0.8151, 0.8243, 0.7844], ["O", 0.8104, 0.3626, 0.7595], ["Si", 0.1491, 0.1778, 0.9517], ["O", 0.6765, 0.8248, 0.7295], ["O", 0.1046, 0.8046, 0.9603], ["O", 0.3904, 0.375, 0.8029], ["Ge", 0.9465, 0.6166, 0.9458], ["O", 0.6865, 0.8241, 0.9629], ["Si", 0.7566, 0.47, 0.7504], ["O", 0.324, 0.0844, 0.8063], ["O", 0.8032, 0.1465, 0.6245], ["O", 0.3188, 0.7059, 0.9626], ["O", 0.727, 0.4743, 0.7176], ["O", 0.3284, 0.9003, 0.92], ["O", 0.6182, 0.1252, 0.8226], ["O", 0.534, 0.5239, 0.9605], ["O", 0.8531, 0.6374, 0.621], ["O", 0.8345, 0.6078, 0.8675], ["O", 0.6252, 0.7763, 0.8691], ["Si", 0.0585, 0.1879, 0.8385], ["O", 0.4669, 0.2128, 0.7166], ["Ge", 0.4933, 0.2021, 0.6808], ["O", 0.8039, 0.2389, 0.9246], ["O", 0.993, 0.2804, 0.6859], ["O", 0.8253, 0.6573, 0.9639], ["Ge", 0.5499, 0.5069, 0.7903], ["O", 0.1148, 0.9549, 0.9026], ["O", 0.5347, 0.9915, 0.9612], ["O", 0.7398, 0.0935, 0.7186], ["O", 0.1453, 0.8458, 0.7813], ["O", 0.7233, 0.354, 0.6219], ["Ge", 0.9894, 0.4142, 0.7571], ["Ge", 0.3181, 0.0962, 0.7345], ["O", 0.3784, 0.0208, 0.758], ["Ge", 0.1124, 0.2267, 0.741], ["O", 0.2279, 0.8475, 0.6203], ["O", 0.0475, 0.2969, 0.7662], ["Ge", 0.5235, 0.9438, 0.8267], ["O", 0.6144, 0.429, 0.7677], ["O", 0.0265, 0.6893, 0.914], ["O", 0.5445, 0.4977, 0.6216], ["Si", 0.7029, 0.3019, 0.9314], ["O", 0.9248, 0.75, 0.7029], ["Ge", 0.6779, 0.6768, 0.9492], ["O", 0.2804, 0.1539, 0.9604], ["O", 0.0638, 0.5658, 0.85], ["Ge", 0.6691, 0.1823, 0.6366], ["O", 0.674, 0.605, 0.6711], ["Ge", 0.8064, 0.7481, 0.817], ["O", 0.9735, 0.0781, 0.7268], ["O", 0.4131, 0.5322, 0.6637], ["Si", 0.6768, 0.2581, 0.8425], ["Ge", 0.1411, 0.4714, 0.8645], ["O", 0.1648, 0.0049, 0.7168], ["O", 0.8679, 0.8625, 0.8443], ["Ge", 0.4665, 0.7597, 0.8793], ["O", 0.9883, 0.0464, 0.6212], ["Ge", 0.8598, 0.2177, 0.8916], ["O", 0.1405, 0.3588, 0.8388], ["Ge", 0.7657, 0.9432, 0.8539], ["O", 0.3119, 0.5947, 0.8734], ["Ge", 0.6658, 0.804, 0.7665], ["O", 0.7883, 0.4756, 0.922], ["O", 0.4932, 0.787, 0.9151], ["Si", 0.3287, 0.6094, 0.6533], ["Ge", 0.2516, 0.988, 0.6407], ["O", 0.689, 0.8532, 0.6227], ["Ge", 0.7308, 0.5619, 0.8969], ["O", 0.65, 0.2026, 0.6718], ["O", 0.7391, 0.701, 0.9149], ["O", 0.9773, 0.5004, 0.9631], ["O", 0.8227, 0.9937, 0.6731], ["O", 0.1047, 0.1277, 0.8647], ["Ge", 0.4253, 0.8456, 0.9411], ["O", 0.0939, 0.9135, 0.6602], ["O", 0.6654, 0.3014, 0.9629], ["Si", 0.1708, 0.1159, 0.8935], ["O", 0.0355, 0.3564, 0.8908], ["Ge", 0.1459, 0.4466, 0.7007], ["O", 0.0682, 0.5516, 0.7826], ["O", 0.5703, 0.2314, 0.9106], ["O", 0.6523, 0.8994, 0.8227], ["O", 0.1909, 0.7771, 0.7032], ["O", 0.8922, 0.1174, 0.8383], ["Si", 0.8696, 0.5125, 0.6336], ["Ge", 0.1584, 0.8587, 0.9244], ["Si", 0.5308, 0.4954, 0.6548], ["O", 0.6213, 0.9387, 0.7664], ["O", 0.1102, 0.148, 0.8096], ["O", 0.3358, 0.1928, 0.889], ["O", 0.3625, 0.0376, 0.6703], ["Ge", 0.9013, 0.543, 0.8429], ["O", 0.3278, 0.6136, 0.6202], ["Ge", 0.8002, 0.5898, 0.6895], ["O", 0.8679, 0.5125, 0.6671], ["Si", 0.3095, 0.9535, 0.7879], ["O", 0.7758, 0.3999, 0.8242], ["O", 0.2193, 0.347, 0.7169], ["Si", 0.4994, 0.2785, 0.8867], ["Si", 0.6262, 0.9445, 0.7316], ["O", 0.7917, 0.0379, 0.8867], ["O", 0.0264, 0.4678, 0.7231], ["O", 0.9357, 0.68, 0.8163], ["O", 0.557, 0.4452, 0.8903], ["Ge", 0.3416, 0.7625, 0.7009], ["O", 0.4779, 0.9051, 0.7179], ["O", 0.0067, 0.0425, 0.9633], ["Ge", 0.8876, 0.1198, 0.6999], ["O", 0.1697, 0.3233, 0.9638], ["O", 0.3824, 0.8785, 0.8035], ["Ge", 0.0994, 0.8597, 0.6939], ["O", 0.1341, 0.1886, 0.9183], ["O", 0.2879, 0.135, 0.6213], ["Ge", 0.2725, 0.2024, 0.7963], ["O", 0.879, 0.6294, 0.7596], ["O", 0.5271, 0.6363, 0.7745], ["O", 0.6547, 0.5853, 0.8197], ["O", 0.4888, 0.339, 0.6654], ["O", 0.4491, 0.8889, 0.8602], ["O", 0.7819, 0.2809, 0.868], ["O", 0.1736, 0.5166, 0.6667], ["Ge", 0.8307, 0.9966, 0.6373], ["O", 0.5169, 0.064, 0.6204]]}, "definitions": "The barrier for holes is the channel's valence edge less the insulator's, and that for electrons is the insulator's conduction edge less the channel's. By our own rule, the glass's valence edge passes over one filled level for every 20 anions, which in oxides usually puts it 0.2 to 0.7 eV under the highest, and with nitrogen can put it further. Its conduction edge passes over up to as many empty levels that are spread over fewer than ten atoms.", "notes_on_the_results": {"known_limit": "Against 12 measured cases on GaN and SiC, ten of this method's conduction edges were within about 0.8 eV, as often high as low. MgO's was about 3 eV too low, and that of an oxide of Al and Ti 1.5 eV too high. So a change in the barrier for electrons between insulators was no better than predicting none. "}, "run_times": ["r²SCAN and HSE06 on the channel's crystal (4 atoms): 11 s on 16 vCPUs (Intel Xeon).", "melt, quench and vibrations of the glass with PET-MAD, 6 runs (111 atoms): 1,515 to 1,641 s each on 4 vCPUs (AMD EPYC).", "r²SCAN relaxation of the glass in the DFT code, 6 runs (111 atoms): 100 to 684 s each on 16 vCPUs (AMD EPYC).", "levels of the glass in the DFT code, once with HSE06 and twice with dielectric-dependent PBE0, 6 runs (111 atoms): 326 to 715 s each on 16 vCPUs (AMD EPYC, Intel Xeon).", "melt and quench of the insulator on the channel with PET-MAD, 10 runs (297 atoms): 781 to 1,289 s each on 16 vCPUs (AMD EPYC, Intel Xeon).", "r²SCAN relaxation of the stack in the DFT code, 10 runs (387 atoms): 376 to 726 s each on 16 vCPUs (AMD EPYC)."]}